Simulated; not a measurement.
{"formula": "Mn3O2F4", "space_group": "C2", "property": "Bader charges", "method": {"name": "r²SCAN+U (U = 1.7 eV on Mn), with Bader's analysis of the density", "program": "our DFT code", "known_error": "In our tests on over 100 crystals, our DFT code's and VASP's mean charges of an element differed by 0.01 e in the median, and by about 0.3 e at most, in perchlorates, where our DFT code's match a calculation with all the electrons."}, "notes": ["Sites are numbered by element in the order of the structure's list, and are given only where an element's atoms differ by 0.05 e or more.", "A Bader charge is not an oxidation state: in a salt it's usually smaller, and in an alloy it also counts how the atoms share the space.", "Our own script averages the atoms' charges, and gives any maximum of the density on a bond between two like atoms of a non-metal or metalloid to those atoms.", "The remaining notes are on the crystal's structure and ground state.", "In our tests on five chlorides and bromides, the gap in r²SCAN with a U was up to 1.5 eV too narrow. We have tested no fluoride, whose gap may be several eV too narrow.", "r²SCAN+U can choose the wrong magnetic order, or give one to a crystal that really has none."], "values": {"mean_charges_e": {"Mn": 1.83, "O": -1.16, "F": -0.79}, "charges_of_unlike_sites_e": {"Mn1": 1.75, "Mn2": 1.72, "Mn3": 1.89, "Mn4": 1.87}, "mean_basin_volumes_Å3": {"Mn": 8.7, "O": 13.6, "F": 12.7}}, "structure": {"cell": {"a": 6.579, "b": 6.572, "c": 9.642, "beta": 91.41}, "sites": [["Mn", "2a", 0, 0.0016, 0], ["Mn", "2b", 0, 0.5, 0.5], ["Mn", "4c", 0.0061, 0.9645, 0.6756], ["Mn", "4c", 0.03, 0.5034, 0.1742], ["O", "4c", 0.0135, 0.6783, 0.329], ["O", "4c", 0.1823, 0.9879, 0.8323], ["F", "2a", 0, 0.3159, 0], ["F", "2a", 0, 0.6953, 0], ["F", "4c", 0.0075, 0.265, 0.3398], ["F", "4c", 0.1875, 0.9677, 0.4863], ["F", "4c", 0.2277, 0.9922, 0.1638]], "relaxed_in": "r²SCAN+U (U = 1.7 eV on Mn)", "starting_structure": "a calculated one from the Materials Project"}, "ground_state": {"method": "r²SCAN+U", "program": "our DFT code", "energy_above_hull_meV_per_atom": 39, "magnetic_order": "ferromagnetic"}, "notes_on_the_results": {"notes": ["The remaining notes are on the crystal's structure and ground state.", "Another structure of this formula, one from the Materials Project in space group P4_2/mnm, lies 9 meV per atom below the crystal."]}, "run_times": {"this_property": ["Our DFT code, r²SCAN+U single point with Bader charges (18 atoms, 192 k-points, spin-polarised): 56 s on 16 vCPUs (Intel Xeon)."]}}